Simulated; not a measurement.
{"material": "amorphous SiO₂/largely crystalline HfO₂ with an oxide layer of 75% Pa and 25% In", "family": "dipole layers between amorphous silica and largely crystalline hafnia", "design": {"dopant": "In", "codopant": "Pa", "share": 75}, "added_cations_1e14_per_cm2": {"In": 1.81, "Pa": 5.44}, "method": "Learned potentials made this structure. NEP89 quenched the two films, and PET-MAD relaxed them, and then, with every mass set to 25 u, melted the middle of the stack at 5000 K, held it at 3200 K for 4.5 ps, cooled it to 1400 K in 9 ps and then to 100 K, and relaxed it. r²SCAN at 500 eV (PAW, Γ point, dipole correction) then relaxed it for up to 12 steps, towards 0.12 eV/Å. Atoms tagged 0 stayed where the potentials put them, and those tagged 2 moved as one body. The undoped stacks' and crystalline oxides' values were calculated beforehand in the DFT code, with the same PAW files. A threshold shift is the vacuum step of a blank, which is the same stack with a layer of HfO₂, less this stack's.", "check_against_measurements": "This method missed its check: for six elements, differences between mean shifts were 0.32 V off, where 0.25 was allowed and predicting no change gives 0.44. That supports a large change's direction, and not its size. The other quantities are unchecked. No measured shift was compared for In. No measured shift was compared for Pa.", "limits": "There is no silicon channel, gate metal or fixed charge, and the layer was put at the interface by hand. The potentials have no explicit long-range electrostatics. PET-MAD's energies favour large dipoles more than r²SCAN's do, so it probably exaggerates differences between layers. The slab's free faces can set its gap. The melt's height is fixed by an assumed volume for each oxide, which the added thickness mostly repeats.", "note": "This is one small glass. Its step scatters from glass to glass by 0.6 to 1.2 V, depending on the layer, so only the mean of many is a prediction. A state's shares are as the DFT code divides it among the atoms, and another division would give other shares.", "zero_of_the_shifts": "The blank only adds HfO₂ to HfO₂, which should shift nothing, yet its vacuum step lies 0.26 ± 0.05 V from that of the stack with no layer, for an unknown cause. So the zero of these shifts is unsure by about that much, and those from the blank were mostly more negative than the measured ones. This layer's mean shift is negative from the blank and positive from the stack with no layer, so the calculation doesn't show which way it moves a threshold.", "threshold_shift_of_all_cells_V": {"mean": -0.176, "standard_error": 0.06, "cells": 127, "mean_from_the_stack_with_no_layer": 0.085}, "r2SCAN": {"vacuum_step_hafnia_less_silica_eV": -0.972, "slab_gap_eV": 2.928, "highest_filled_state_shares": {"O": 0.95, "Si": 0.0, "Hf": 0.04, "Pa": 0.0, "In": 0.0}, "lowest_empty_state_shares": {"O": 0.11, "Si": 0.0, "Hf": 0.0, "Pa": 0.89, "In": 0.0}, "threshold_shift_V": 0.198, "largest_force_left_eV_per_angstrom": 0.088, "dopants": {"In": {"effective_coordination_number": 5.84, "oxygen_bond_angstrom": 2.189, "share_of_its_oxygens_on_Si": 0.08, "share_of_its_oxygens_on_Hf": 0.92}, "Pa": {"effective_coordination_number": 5.24, "oxygen_bond_angstrom": 2.162, "share_of_its_oxygens_on_Si": 0.35, "share_of_its_oxygens_on_Hf": 0.35}}, "Si_O_Si_bridges": 43, "oxygens_on_one_Si": 10, "O_O_bonds": 0}, "structure_from_the_learned_potentials": {"cell_angstrom": [10.5, 10.5, 30.0], "elements": "O O O O O O Si O O O O Si O Si O O O O O O Si Si O O O Si O O Si Si O O Si O O O Si Si O O O Si O Si O Si O O O O O Si Si Si O O Si Si O Si O Si O Si O O O Si O O O Si O O O Hf O O O Hf Hf Hf O O O Hf Hf O O O O O O O O O O O Hf O O Hf O Hf O Hf O O Hf Hf O O Hf O O Hf Hf Hf O O O O O Hf Hf Hf O O O O O O Hf O O O Hf Hf O O Hf Hf O O O O O Pa O O O O O Pa O O O Pa O O In O O O Pa O Pa O In Pa", "tags": "10001101011011010100010001101011110100110100101110011000110110110010001012112222121121221212222111111221211221212112211222212111121221121112221211111111111111111111111111", "positions_angstrom": [[2.605, 9.215, 18.54], [0.661, 9.747, 8.364], [6.392, 0.08, 6.099], [7.056, 6.276, 7.988], [9.311, 1.608, 12.221], [6.667, 4.451, 9.979], [3.548, 4.322, 8.61], [0.471, 0.825, 10.321], [1.014, 5.761, 5.741], [0.093, 8.722, 17.642], [6.801, 6.029, 12.208], [2.032, 4.522, 6.04], [2.48, 8.563, 15.491], [6.991, 9.543, 10.074], [0.21, 8.219, 6.246], [8.771, 2.202, 9.674], [8.786, 9.761, 7.088], [3.546, 5.356, 9.844], [6.623, 9.384, 8.513], [3.448, 2.837, 9.258], [7.683, 5.137, 8.919], [5.264, 9.977, 12.38], [4.848, 4.446, 7.641], [6.923, 8.059, 6.163], [3.56, 4.6, 5.388], [10.179, 6.399, 9.734], [4.902, 4.228, 11.826], [0.083, 6.417, 8.152], [1.524, 10.277, 9.632], [8.781, 2.547, 8.113], [7.218, 8.057, 10.658], [1.333, 7.145, 12.47], [7.097, 7.594, 12.196], [5.218, 7.672, 15.262], [0.452, 0.403, 5.985], [0.057, 5.086, 13.491], [10.4, 6.648, 6.542], [6.131, 1.59, 6.666], [0.534, 5.423, 10.701], [0.622, 6.136, 16.841], [1.228, 3.154, 5.591], [0.996, 5.498, 12.269], [7.602, 1.926, 7.225], [0.953, 1.858, 6.552], [10.207, 7.849, 10.475], [5.069, 4.354, 6.034], [8.692, 5.884, 9.908], [5.664, 10.156, 10.804], [3.744, 9.746, 12.882], [2.431, 1.623, 7.161], [10.278, 2.245, 7.606], [9.321, 9.092, 13.818], [9.386, 1.106, 10.71], [3.51, 1.493, 8.353], [5.62, 2.829, 5.714], [5.017, 1.381, 7.82], [9.207, 8.651, 16.755], [6.469, 4.557, 11.609], [8.871, 6.285, 6.056], [3.697, 5.221, 11.47], [1.836, 9.172, 10.778], [7.275, 6.494, 6.397], [2.365, 4.646, 12.196], [0.7, 8.402, 11.622], [2.263, 4.556, 7.652], [8.531, 4.134, 7.981], [8.365, 10.344, 10.432], [10.399, 9.663, 6.918], [6.222, 5.468, 5.642], [3.064, 0.186, 9.163], [3.999, 6.683, 12.097], [7.186, 9.444, 6.978], [2.103, 4.163, 18.798], [4.027, 10.217, 24.6], [9.35, 4.06, 18.93], [9.361, 7.969, 20.552], [9.263, 2.571, 22.598], [7.523, 7.777, 24.554], [7.529, 10.22, 24.603], [5.774, 3.818, 24.182], [5.748, 2.804, 20.495], [7.526, 1.16, 23.077], [4.115, 6.749, 20.813], [7.452, 1.354, 20.852], [4.024, 2.524, 24.55], [2.203, 2.758, 20.443], [4.029, 6.405, 23.076], [9.276, 0.041, 22.789], [5.231, 4.616, 15.774], [4.023, 4.968, 24.608], [0.472, 9.2, 20.309], [2.269, 2.564, 22.597], [0.529, 4.964, 24.612], [9.271, 7.818, 22.597], [5.778, 0.042, 22.785], [3.955, 3.84, 20.71], [5.912, 8.52, 12.838], [5.685, 9.498, 18.852], [0.467, 5.307, 19.346], [7.45, 6.674, 20.954], [7.53, 3.876, 20.719], [5.778, 9.07, 24.175], [5.772, 2.568, 22.594], [1.937, 7.668, 17.203], [7.524, 4.969, 24.612], [9.329, 2.624, 20.466], [5.865, 1.587, 18.697], [0.519, 2.522, 24.553], [9.273, 3.819, 24.187], [7.467, 0.179, 18.959], [5.778, 5.289, 22.792], [6.717, 2.018, 15.68], [7.526, 6.408, 23.082], [0.717, 3.686, 16.128], [0.522, 1.468, 20.984], [2.28, 9.067, 24.175], [0.53, 6.402, 23.08], [5.814, 8.008, 20.342], [4.145, 1.357, 20.885], [2.285, 7.814, 22.59], [7.518, 2.526, 24.555], [4.033, 7.775, 24.548], [9.277, 5.292, 22.8], [2.238, 8.157, 20.508], [4.026, 1.156, 23.075], [5.889, 3.126, 17.049], [0.525, 6.667, 21.027], [3.9, 2.827, 17.04], [7.469, 4.704, 17.189], [0.534, 7.773, 24.547], [2.325, 1.302, 19.005], [2.277, 5.286, 22.79], [9.277, 9.071, 24.18], [0.526, 3.948, 20.813], [6.094, 6.756, 18.723], [0.527, 10.214, 24.606], [7.622, 5.284, 19.295], [4.02, 0.108, 19.266], [0.632, 0.827, 16.491], [2.274, 0.038, 22.786], [0.525, 1.154, 23.08], [2.275, 3.818, 24.182], [1.992, 6.781, 19.097], [5.778, 7.817, 22.59], [8.712, 0.006, 14.266], [8.267, 9.854, 17.281], [9.83, 8.474, 15.225], [2.918, 4.336, 16.034], [3.559, 6.189, 17.236], [9.22, 2.96, 14.832], [0.071, 9.36, 12.771], [3.987, 9.239, 20.729], [9.281, 6.58, 19.143], [6.348, 6.431, 16.34], [5.73, 4.197, 18.912], [5.955, 0.714, 13.123], [8.403, 7.99, 13.072], [0.623, 1.845, 14.846], [2.747, 5.882, 14.649], [2.421, 2.606, 14.549], [0.615, 0.151, 18.597], [9.284, 1.174, 18.988], [8.298, 7.303, 16.818], [7.751, 9.148, 20.244], [7.627, 1.843, 13.762], [7.267, 3.489, 12.476], [9.603, 5.12, 15.525], [7.882, 5.706, 14.776], [3.885, 5.377, 19.225], [3.471, 7.787, 13.848]]}, "structure_after_r2SCAN": {"cell_angstrom": [10.5, 10.5, 30.0], "elements": "O O O O O O Si O O O O Si O Si O O O O O O Si Si O O O Si O O Si Si O O Si O O O Si Si O O O Si O Si O Si O O O O O Si Si Si O O Si Si O Si O Si O Si O O O Si O O O Si O O O Hf O O O Hf Hf Hf O O O Hf Hf O O O O O O O O O O O Hf O O Hf O Hf O Hf O O Hf Hf O O Hf O O Hf Hf Hf O O O O O Hf Hf Hf O O O O O O Hf O O O Hf Hf O O Hf Hf O O O O O Pa O O O O O Pa O O O Pa O O In O O O Pa O Pa O In Pa", "tags": "10001101011011010100010001101011110100110100101110011000110110110010001012112222121121221212222111111221211221212112211222212111121221121112221211111111111111111111111111", "positions_angstrom": [[3.024, 8.687, 18.477], [0.661, 9.747, 8.364], [6.392, 0.08, 6.099], [7.056, 6.276, 7.988], [9.34, 1.44, 12.16], [6.679, 4.412, 9.954], [3.548, 4.322, 8.61], [0.53, 0.8, 10.31], [1.014, 5.761, 5.741], [0.531, 8.216, 17.495], [6.919, 5.911, 12.195], [2.032, 4.522, 6.04], [2.887, 8.254, 15.513], [7.058, 9.464, 10.058], [0.21, 8.219, 6.246], [8.784, 2.152, 9.664], [8.786, 9.761, 7.088], [3.604, 5.351, 9.835], [6.623, 9.384, 8.513], [3.448, 2.837, 9.258], [7.683, 5.137, 8.919], [5.397, 9.872, 12.425], [4.848, 4.446, 7.641], [6.923, 8.059, 6.163], [3.56, 4.6, 5.388], [10.216, 6.335, 9.74], [4.982, 4.128, 11.827], [0.083, 6.417, 8.152], [1.556, 10.24, 9.615], [8.781, 2.547, 8.113], [7.298, 7.974, 10.634], [1.523, 7.056, 12.426], [7.24, 7.474, 12.163], [5.642, 7.246, 15.161], [0.452, 0.403, 5.985], [0.246, 5.029, 13.528], [10.4, 6.648, 6.542], [6.131, 1.59, 6.666], [0.556, 5.332, 10.705], [1.099, 5.619, 16.743], [1.228, 3.154, 5.591], [1.108, 5.43, 12.241], [7.602, 1.926, 7.225], [0.953, 1.858, 6.552], [10.309, 7.765, 10.5], [5.069, 4.354, 6.034], [8.719, 5.846, 9.913], [5.78, 10.084, 10.853], [3.894, 9.54, 12.916], [2.431, 1.623, 7.161], [10.278, 2.245, 7.606], [9.489, 8.932, 13.752], [9.432, 1.018, 10.626], [3.51, 1.493, 8.353], [5.62, 2.829, 5.714], [5.017, 1.381, 7.82], [9.626, 8.157, 16.646], [6.557, 4.439, 11.591], [8.871, 6.285, 6.056], [3.801, 5.134, 11.436], [1.935, 9.111, 10.714], [7.275, 6.494, 6.397], [2.463, 4.563, 12.138], [0.863, 8.308, 11.593], [2.263, 4.556, 7.652], [8.531, 4.134, 7.981], [8.466, 10.231, 10.325], [10.399, 9.663, 6.918], [6.222, 5.468, 5.642], [3.064, 0.186, 9.163], [4.171, 6.594, 12.023], [7.186, 9.444, 6.978], [2.538, 3.666, 18.676], [4.452, 9.669, 24.493], [9.761, 3.551, 18.804], [9.781, 7.438, 20.454], [9.689, 2.023, 22.492], [7.948, 7.229, 24.448], [7.954, 9.672, 24.496], [6.2, 3.27, 24.076], [6.165, 2.286, 20.419], [7.951, 0.612, 22.971], [4.549, 6.22, 20.71], [7.854, 0.821, 20.755], [4.45, 1.976, 24.443], [2.624, 2.231, 20.339], [4.455, 5.856, 22.97], [9.702, -0.507, 22.682], [5.577, 4.137, 15.699], [4.449, 4.42, 24.501], [0.882, 8.66, 20.192], [2.695, 2.016, 22.491], [0.955, 4.416, 24.506], [9.696, 7.27, 22.49], [6.204, -0.507, 22.679], [4.369, 3.31, 20.62], [6.083, 8.41, 12.857], [6.101, 8.989, 18.797], [0.89, 4.789, 19.216], [7.885, 6.136, 20.85], [7.961, 3.343, 20.609], [6.204, 8.522, 24.068], [6.197, 2.02, 22.488], [2.364, 7.179, 17.128], [7.95, 4.421, 24.505], [9.748, 2.106, 20.355], [6.248, 1.093, 18.607], [0.945, 1.974, 24.446], [9.698, 3.271, 24.08], [7.859, -0.333, 18.916], [6.203, 4.741, 22.686], [7.187, 1.623, 15.732], [7.951, 5.86, 22.976], [1.088, 3.218, 16.041], [0.943, 0.925, 20.856], [2.705, 8.518, 24.069], [0.955, 5.854, 22.973], [6.251, 7.497, 20.261], [4.575, 0.828, 20.798], [2.711, 7.265, 22.484], [7.944, 1.978, 24.449], [4.458, 7.227, 24.441], [9.703, 4.744, 22.694], [2.661, 7.63, 20.419], [4.451, 0.607, 22.968], [6.202, 2.651, 17.029], [0.939, 6.125, 20.912], [4.242, 2.391, 16.91], [7.85, 4.276, 17.101], [0.96, 7.224, 24.44], [2.76, 0.784, 18.91], [2.703, 4.738, 22.683], [9.702, 8.523, 24.074], [0.942, 3.41, 20.671], [6.584, 6.293, 18.608], [0.953, 9.665, 24.499], [8.063, 4.778, 19.203], [4.433, -0.419, 19.2], [0.987, 0.385, 16.482], [2.7, -0.51, 22.68], [0.95, 0.606, 22.973], [2.701, 3.27, 24.076], [2.413, 6.264, 18.996], [6.204, 7.269, 22.484], [8.82, -0.187, 14.185], [8.62, 9.231, 17.286], [10.142, 8.32, 15.093], [3.276, 3.946, 15.926], [4.086, 5.739, 17.173], [9.605, 2.627, 14.701], [0.223, 9.279, 12.721], [4.4, 8.71, 20.658], [9.705, 6.087, 19.004], [6.647, 5.953, 16.286], [6.148, 3.719, 18.851], [6.086, 0.59, 13.201], [8.581, 7.812, 13.012], [0.975, 1.449, 14.866], [3.162, 5.609, 14.628], [2.749, 2.294, 14.455], [1.02, -0.353, 18.544], [9.674, 0.658, 18.891], [8.849, 6.723, 16.554], [8.166, 8.628, 20.191], [7.824, 1.702, 13.711], [7.361, 3.324, 12.386], [9.853, 4.726, 15.53], [8.095, 5.155, 14.718], [4.296, 4.859, 19.145], [3.832, 7.54, 13.857]]}, "run_times": ["melt and quench of 2 cells with the learned potential PET-MAD, 64 runs (170 atoms): 4,447 to 6,312 s each on 4 vCPUs (AMD EPYC).", "r²SCAN relaxation, 128 runs (170 atoms): 335 to 3,341 s each on 16 vCPUs (AMD EPYC, Intel Xeon).", "HSE06 single point, 4 runs (170 atoms): 583 to 734 s each on 16 vCPUs (AMD EPYC)."]}